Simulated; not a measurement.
{"formula": "AgPbICl2", "space_group": "P2_1/m", "property": "effective masses", "method": {"name": "r²SCAN+rVV10 without spin–orbit coupling or phonons, as the bare bands' conductivity masses, averaged over each edge's carriers at 300 K", "program": "The DFT code and BoltzTraP2 26.3.1", "known_error": "Without spin–orbit coupling, masses in compounds of Tl, Pb, Bi, Po or At can be far off, and in our tests on two lead chalcogenides were about four times the measured ones or more."}, "notes": ["A carrier's mass is the harmonic mean over directions.", "The distance to the next band is the least at one k-point, among the states within 0.1 eV of the edge.", "Spin–orbit coupling on its heavy atoms can change the masses markedly.", "Values are capped at 50 mₑ. A heavier mass is only rough, and the interpolation's noise can make it far too light.", "Coordinates of k are in the reciprocal axes of the conventional cell.", "The remaining notes are on the crystal's structure and ground state.", "r²SCAN+rVV10 puts Cu's and Ag's filled d levels too high, so such a compound's gap is typically 1 to 2 eV too narrow, and can close.", "With spin–orbit coupling a gap in r²SCAN+rVV10 is usually too narrow, so it needn't be nearer the real one than the gap without."], "structure": {"cell": {"a": 7.699, "b": 4.31, "c": 8.818, "beta": 95.99}, "sites": [["Ag", "2e", 0.05, 0.25, 0.3985], ["Pb", "2e", 0.3436, 0.25, 0.8139], ["I", "2e", 0.7165, 0.25, 0.533], ["Cl", "2e", 0.3951, 0.25, 0.1259], ["Cl", "2e", 0.8875, 0.25, 0.1269]], "relaxed_in": "r²SCAN+rVV10", "starting_structure": "a calculated one from the Alexandria database"}, "values": {"electron_mass_mₑ": 0.62, "electron_masses_by_direction_mₑ": {"along b": 0.42, "at 9° from [10−1]": 0.57, "along [101]": 1.4}, "electron_mass_within_layers_mₑ": 0.65, "electron_density_of_states_mass_mₑ": 0.85, "effective_density_of_conduction_states_at_300_K_per_cm3": 2e+19, "conduction_bottom_at": "zone-boundary point k = (0, 0, 0.5)", "distance_to_the_next_conduction_band_eV": 0.38, "hole_mass_mₑ": 0.8, "hole_masses_by_direction_mₑ": {"along b": 0.36, "along a": 1.0, "normal to the ab plane": "over 50"}, "hole_mass_within_layers_mₑ": 0.64, "hole_density_of_states_mass_mₑ": 1.9, "effective_density_of_valence_states_at_300_K_per_cm3": 6.5e+19, "valence_top_at": "Γ", "distance_to_the_next_valence_band_eV": 0.3}, "ground_state": {"method": "r²SCAN+rVV10", "program": "dft", "energy_above_hull_meV_per_atom": 53, "magnetic_order": "none"}, "notes_on_the_results": {"notes": ["The valence band comes within 0.02 eV of its top at the zone-boundary point k = (0, 0, 0.5) too.", "Holes, whose edge lies at Γ: 0.36 mₑ along b, 1.03 along a and 310 normal to the ab plane, with a harmonic mean of 0.80. Within the layers the mass runs from 0.36 mₑ along b to 2.75 along [101], with a harmonic mean of 0.64. Their band comes within 0.02 eV of that edge at the zone-boundary point k = (0, 0, 0.5), where the gap counts as direct. Their density-of-states mass, with all bands and valleys, is 1.89 mₑ. At the edge's own wavevector, the next band lies 0.50 eV lower. Among the states within 0.1 eV of the edge, that vertical distance falls to about 0.30 eV."]}, "run_times": {"this_property": ["r²SCAN+rVV10 single point with band energies, 6 runs (10 atoms, 36 k-points): from 10 s (bands at 59 k-points) to 30 s (bands at 320 k-points) on 16 vCPUs (Intel Xeon), summing to 2.1 min.", "BoltzTraP2, band interpolation and Boltzmann transport (10 atoms, 4 bands, 746 irreducible k-points): 20 s on 4 vCPUs (AMD EPYC).", "Together these used 35 vCPU-minutes."]}}